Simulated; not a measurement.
{"formula": "Zn4In2O7", "space_group": "P6_3/mmc", "property": "electronic permittivity and Born charges", "method": {"name": "HSE06 perturbation theory, with the ions held, on the structure from r²SCAN", "program": "dft", "known_error": "In our tests of HSE06 on 19 crystals without moments, the electronic permittivity was typically 2% from the measured one, and at worst 35% too low."}, "notes": ["The indices and the reflectance, at normal incidence, hold well below the gap and above the vibrations, and the polarisability is by Clausius and Mossotti's relation. A single permittivity is a mean over directions, and the single index and the reflectance follow from the mean electronic permittivity. The principal indices are listed lowest first, and the birefringence is their spread.", "Tensors have x along a and y in the plane of a and b, and a Born tensor is that of the atom at its site's listed position, with a row for each direction of the field. An element's sites are numbered in the structure's order.", "The structure's stability wasn't tested in HSE06.", "The remaining notes are on the crystal's structure and ground state.", "The gap of an oxide of Zn, Cd, In or tetravalent Sn in r²SCAN is often half the real one."], "caution": "Some of these results are doubtful; see the notes after them.", "structure": {"cell": {"a": 3.388, "c": 33.008}, "sites": [["Zn", "4e", 0, 0, 0.1665], ["Zn", "4f", "1/3", "2/3", 0.0906], ["In", "2a", 0, 0, 0], ["In", "2c", "1/3", "2/3", 0.25], ["O", "2b", 0, 0, 0.25], ["O", "4e", 0, 0, 0.1071], ["O", "4f", "1/3", "2/3", 0.0314], ["O", "4f", "1/3", "2/3", 0.1836]], "relaxed_in": "r²SCAN", "starting_structure": "a calculated one from the Alexandria database"}, "values": {"electronic_permittivity": 3.88, "refractive_index": 1.97, "principal_refractive_indices": [1.955, 1.977, 1.977], "birefringence": 0.022, "reflectance_below_the_gap": 0.107, "electronic_polarisability_Å3_per_formula_unit": 19.2, "electronic_permittivity_tensor": [[3.91, 0, 0], [0, 3.91, 0], [0, 0, 3.82]], "born_charges_e": [{"site": "Zn1", "mean": 2.13, "tensor": [[2.1, 0, 0], [0, 2.1, 0], [0, 0, 2.2]]}, {"site": "Zn2", "mean": 2.18, "tensor": [[2.13, 0, 0], [0, 2.13, 0], [0, 0, 2.28]]}, {"site": "In1", "mean": 3.25, "tensor": [[3.59, 0, 0], [0, 3.59, 0], [0, 0, 2.58]]}, {"site": "In2", "mean": 3.05, "tensor": [[2.93, 0, 0], [0, 2.93, 0], [0, 0, 3.3]]}, {"site": "O1", "mean": -2.1, "tensor": [[-2.29, 0, 0], [0, -2.29, 0], [0, 0, -1.73]]}, {"site": "O2", "mean": -2.13}, {"site": "O3", "mean": -2.15, "tensor": [[-2.1, 0, 0], [0, -2.1, 0], [0, 0, -2.27]]}, {"site": "O4", "mean": -2.13, "tensor": [[-2.11, 0, 0], [0, -2.11, 0], [0, 0, -2.15]]}]}, "ground_state": {"method": "r²SCAN", "program": "dft", "energy_above_hull_meV_per_atom": 79, "magnetic_order": "none"}, "notes_on_the_results": {"notes": ["Where the gap without exact exchange is narrow or closed, as it is here, HSE06's electronic permittivity can be far off."]}, "run_times": {"this_property": ["HSE06 single point (26 atoms, 49 k-points): 27 s on 16 vCPUs (AMD EPYC).", "HSE06 DFPT permittivity and Born charges with their ground state (26 atoms, 49 k-points, further k-points of its own for the field's response): 3.5 min on 32 vCPUs (AMD EPYC).", "Together these used 2.0 vCPU-hours."]}}